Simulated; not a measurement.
{"molecule": "Pt(O2CH)2", "what": "The cross section and rate for the ionisation of bis(formato)platinum by electrons, with its polarisability, in the gas", "formula": "C2H2O4Pt", "ligands": {"O2CH": "formato"}, "about": "Each species is calculated as one molecule in vacuum, in its lowest form found. Molecules are chosen to fill series, and some have never been made.", "series": ["The ions of M(O2CH)2, in the gas", "The ions of PtX2, in the gas"], "method": {"structure": "The lowest form found of the neutral, a singlet, from starts that the learned potential OrbMol-v2 proposed. It was relaxed in ωB97X-D3(BJ), in PySCF.", "cross_section": "The binary-encounter-Bethe (BEB) model of Kim and Rudd (Phys. Rev. A 50, 3954), a formula with no fitted constant, on the binding and kinetic energies of Hartree–Fock orbitals from PySCF 2.15.1. Those are in def2-TZVP. The level with the largest share (96%) of the orbital that ωB97X-D3(BJ)'s ion lacks is moved to ωB97M-V's vertical ionisation energy, as is any that lies above that, and the others keep Hartree–Fock's energies, which are often too deep. The rates depend strongly on those levels, so they're rougher than the peak. It's the total over all the ions that a collision gives, but leaves out excitation followed by autoionisation. Orbitals of like energies are listed together. Atoms beyond Ne have that basis uncontracted, and SBKJC core potentials, after Huo and Kim (Chem. Phys. Lett. 319, 576). Ionisation from those cores is left out.", "on_G₀W₀'s_levels": "The same sum, on ωB97X-D3(BJ)'s orbitals in that basis, with their binding energies from PySCF's G₀W₀ (density-fitted, by analytic continuation), and with no level moved. Each estimates a band of the photoelectron spectrum, without spin–orbit coupling, though beyond about 20 eV a real band often breaks up into satellites. Levels that DFT puts deeper than 40 eV only keep DFT's energies, and are marked so. A level's make-up is Löwdin's, in the free atoms' orbitals.", "dipole_and_polarisability": "ωB97M-V without its VV10 term, in PySCF, with all electrons in x2c-TZVPPall and diffuse functions. The polarisability is the electronic part alone, from the dipole in small static fields."}, "checks_against_measurements": ["On 1 measured peak cross section of a transition metal's compound, BEB on Hartree–Fock's levels is off by 0.30 Å² (2.0%), but that is too few to judge. BEB on G₀W₀'s levels is off by 9.7%.", "The rates, and the cross sections away from the peak, aren't checked.", "On 23 measured first photoelectron bands of transition metals' compounds (mostly closed shells), G₀W₀ is off by a mean of 0.25 eV (2.6%) and at most 0.7 eV, which passes the limit of 5% that was set beforehand. Their deeper levels aren't checked.", "On 16 measured polarisabilities (of hydrides, halides, three metallocenes and OsO4), ωB97M-V is off by a mean of 0.31 Å³ (3.6%), which passes the limit of 6% that was set beforehand, as do its trends. It had no case like this one, so this counts as unchecked."], "vertical_ionisation_energy_eV": {"ωB97M-V": 9.6, "PBE0-D3(BJ)": 9.42, "r²SCAN-D4": 9.18, "B2GP-PLYP-D3(BJ)": 9.58, "CCSD(T)": 9.59}, "Hartree–Fock_orbitals_[binding_eV,kinetic_eV,electrons]": [[11.1, 56.0, 2], [11.5, 70.6, 2, "moved to the ionisation energy"], [12.1, 68.5, 2], [13.1, 69.8, 2], [13.5, 65.2, 4], [13.9, 58.7, 2], [14.5, 58.9, 2], [14.9, 66.5, 2], [15.8, 52.7, 2], [17.7, 47.5, 2], [18.3, 46.9, 2], [18.8, 62.0, 2], [19.4, 59.1, 2], [20.0, 56.0, 2], [20.6, 57.5, 2], [23.6, 48.8, 4], [36.9, 77.9, 4], [40.4, 67.8, 4], [71.9, 64.0, 6], [122.0, 49.0, 2], [310.4, 436.1, 4], [560.4, 794.5, 8]], "BEB_cross_section_Å²": {"10 eV": 0.0329, "12 eV": 0.27, "15 eV": 1.16, "20 eV": 3.47, "30 eV": 7.76, "50 eV": 12.0, "70 eV": 13.5, "100 eV": 13.9, "200 eV": 12.0, "500 eV": 7.55, "1000 eV": 4.71}, "its_peak": {"eV": 95, "Å²": 13.9}, "BEB_rate_coefficient_for_Maxwellian_electrons_m³_per_s": {"kT = 2 eV": {"value": 1.9e-16, "with_the_methods'_highest_and_lowest_ionisation_energies": [1.9e-16, 2.2e-16]}, "kT = 3 eV": {"value": 1.7e-15, "with_the_methods'_highest_and_lowest_ionisation_energies": [1.7e-15, 1.9e-15]}, "kT = 5 eV": {"value": 1.3e-14, "with_the_methods'_highest_and_lowest_ionisation_energies": [1.3e-14, 1.3e-14]}, "kT = 10 eV": {"value": 7.7e-14, "with_the_methods'_highest_and_lowest_ionisation_energies": [7.7e-14, 7.8e-14]}}, "on_G₀W₀'s_levels": {"G₀W₀_levels_[binding_eV,kinetic_eV,electrons,make-up]": [[9.6, 54.0, 2, "74% Pt 5d"], [9.6, 70.6, 2, "73% Pt 5d, 27% O 2p"], [10.0, 66.4, 2, "87% Pt 5d"], [10.6, 68.2, 2, "90% Pt 5d"], [12.0, 69.6, 2, "98% O 2p"], [12.2, 65.8, 2, "99% O 2p"], [12.7, 60.7, 4, "75% O 2p"], [13.3, 69.0, 2, "81% O 2p"], [14.4, 53.6, 2, "50% O 2p"], [16.1, 47.2, 2, "62% O 2p, 35% C 2p"], [16.4, 46.4, 2, "56% O 2p, 30% C 2p"], [16.9, 63.7, 2, "76% O 2p"], [17.6, 59.8, 4, "60% O 2p"], [18.0, 60.4, 2, "54% O 2p"], [21.0, 48.7, 2, "24% C 2p, 21% O 2p"], [21.3, 46.2, 2, "25% O 2p, 22% C 2p"], [31.3, 79.5, 4, "69% O 2s, 26% C 2p"], [34.6, 68.4, 4, "54% O 2s, 23% C 2s"], [63.6, 64.6, 4, "100% Pt 5p", "DFT's"], [64.6, 64.3, 2, "98% Pt 5p", "DFT's"], [109.8, 50.2, 2, "99% Pt 5s", "DFT's"], [283.9, 435.5, 4, "99% C 1s", "DFT's"], [524.3, 793.8, 8, "100% O 1s", "DFT's"]], "BEB_cross_section_Å²": {"10 eV": 0.0697, "12 eV": 0.721, "15 eV": 2.34, "20 eV": 5.46, "30 eV": 10.4, "50 eV": 15.0, "70 eV": 16.5, "100 eV": 16.7, "200 eV": 14.1, "500 eV": 8.77, "1000 eV": 5.44}, "its_peak": {"eV": 88, "Å²": 16.8}, "BEB_rate_coefficient_for_Maxwellian_electrons_m³_per_s": {"kT = 2 eV": 4e-16, "kT = 3 eV": 3.2e-15, "kT = 5 eV": 2e-14, "kT = 10 eV": 1.1e-13}, "agreement": "Its first level, at 9.62 eV, is 2% below ωB97M-V's vertical ionisation energy without its spin–orbit shift. Its peak is 21% above that on Hartree–Fock's levels, and its rate at kT = 3 eV is 82% above theirs."}, "in_ωB97M-V": {"dipole_moment_D": 0.0, "mean_polarisability_Å³": 9.99}, "atoms_in_ωB97X-D3(BJ)_Å": "Pt 0.000 0.000 0.000; O 1.341 -0.315 -1.523; C 1.250 -1.563 -1.343; O 0.473 -1.953 -0.424; H 1.816 -2.273 -1.953; O -1.342 0.315 1.522; C -1.251 1.563 1.342; O -0.474 1.953 0.424; H -1.816 2.273 1.954", "run_times": ["ωB97X-D3(BJ) relaxations of a neutral species, with its vibrations, and its single points in four functionals and with spin–orbit coupling, and its ions at that structure, its Hartree–Fock orbitals and its dipole in small fields, in PySCF (9 atoms): 830 s on 8 vCPUs (AMD EPYC).", "ωB97X-D3(BJ) single points of a neutral and its cation, with the neutral's Hartree–Fock orbitals and G0W0 levels, in PySCF (9 atoms): 149 s on 8 vCPUs (AMD EPYC)."]}